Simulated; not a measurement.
{"formula": "C18H14Cl4N2O6", "space_group": "P-1", "property": "spin–orbit splittings at the band edges", "method": {"name": "r²SCAN with spin–orbit coupling", "program": "dft", "known_error": "In our tests on 11 semiconductors with no atom heavier than tellurium, r²SCAN's split-off energies were typically 5% under the measured ones (in Carrier and Wei, arXiv:cond-mat/0403409), while its gaps are usually too narrow, and its spin splittings have had only one test against measurement (Sakano et al., arXiv:1205.3005)."}, "notes": ["The bands, and so the gap, were made self-consistent with spin–orbit coupling, with no atom moved.", "The crystal has an inversion, which with time reversal keeps every level twofold, so no band's spins are split.", "Coordinates of k are in the reciprocal axes of the conventional cell.", "The remaining notes are on the crystal's structure and ground state.", "In a crystal of molecules, the gap in r²SCAN+rVV10 was typically 35 to 45% narrower than by G₀W₀ in our tests."], "values": {"r²SCAN_gap_without_the_coupling_eV": 2.28, "r²SCAN_gap_with_the_coupling_eV": 2.28, "valence_top_at": "zone-boundary point k = (0, 0.5, 0)", "conduction_bottom_at": "near k = (0.5, 0.17, −0.08)", "valence_spin_splitting_meV": 0, "valence_spin_splitting_coefficient_α_eV_Å": 0, "conduction_spin_splitting_meV": 0, "conduction_spin_splitting_coefficient_α_eV_Å": 0}, "structure": {"cell": {"a": 6.144, "b": 9.159, "c": 9.776, "alpha": 63.64, "beta": 89.06, "gamma": 75.37}, "sites": [["C", "2i", 0.0767, 0.1375, 0.4811], ["C", "2i", 0.0829, 0.4824, 0.9496], ["C", "2i", 0.0943, 0.9026, 0.4259], ["C", "2i", 0.1121, 0.3382, 0.9273], ["C", "2i", 0.1711, 0.0404, 0.4072], ["C", "2i", 0.1996, 0.7973, 0.346], ["C", "2i", 0.2164, 0.5922, 0.8739], ["C", "2i", 0.2655, 0.3097, 0.8313], ["C", "2i", 0.3639, 0.5586, 0.7773], ["H", "2i", 0.0171, 0.2468, 0.9828], ["H", "2i", 0.1269, 0.989, 0.8705], ["H", "2i", 0.2101, 0.7042, 0.8882], ["H", "2i", 0.2968, 0.199, 0.8119], ["H", "2i", 0.2504, 0.8755, 0.0326], ["H", "2i", 0.4666, 0.6408, 0.7123], ["H", "2i", 0.4965, 0.3967, 0.6798], ["O", "2i", 0.1247, 0.8512, 0.2089], ["O", "2i", 0.2677, 0.9012, 0.9257], ["O", "2i", 0.3547, 0.6663, 0.424], ["N", "2i", 0.3842, 0.4204, 0.7576], ["Cl", "2i", 0.1691, 0.3087, 0.4595], ["Cl", "2i", 0.3827, 0.087, 0.2906]], "relaxed_in": "r²SCAN+rVV10", "starting_structure": "a measured one from the Crystallography Open Database"}, "ground_state": {"method": "r²SCAN+rVV10", "program": "dft", "energy_above_hull_meV_per_atom": 252, "magnetic_order": "none"}, "notes_on_the_results": {"notes": ["Without the coupling, neither edge is a threefold level that lies clear of the other bands, so no split-off energy is given.", "The remaining notes are on the crystal's structure and ground state.", "Its volume ends 5% smaller than in the measured structure from which it began. The calculation leaves out thermal and zero-point expansion."]}, "run_times": {"this_property": ["r²SCAN single point, 2 runs (44 atoms): 10 s (24 k-points) and 30 s (80 k-points) on 16 vCPUs (Intel Xeon).", "r²SCAN single point with band energies, 2 runs (44 atoms, 24 k-points): 17 s (bands at 116 k-points) and 19 s (bands at 46 k-points) on 16 vCPUs.", "r²SCAN+SOC single point with band energies (44 atoms, 24 k-points, with a search for the band edges over many further k-points): 14 s on 16 vCPUs (AMD EPYC).", "Together these used 24 vCPU-minutes."]}}